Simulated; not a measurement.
{"material": "amorphous SiO₂/largely crystalline HfO₂ with an oxide layer of 75% Zr and 25% Mg", "family": "dipole layers between amorphous silica and largely crystalline hafnia", "design": {"dopant": "Mg", "codopant": "Zr", "share": 75}, "added_cations_1e14_per_cm2": {"Mg": 1.81, "Zr": 5.44}, "method": "Learned potentials made this structure. NEP89 quenched the two films, and PET-MAD relaxed them, and then, with every mass set to 25 u, melted the middle of the stack at 5000 K, held it at 3200 K for 4.5 ps, cooled it to 1400 K in 9 ps and then to 100 K, and relaxed it. r²SCAN at 500 eV (PAW, Γ point, dipole correction) then relaxed it for up to 12 steps, towards 0.12 eV/Å. Atoms tagged 0 stayed where the potentials put them, and those tagged 2 moved as one body. The undoped stacks' and crystalline oxides' values were calculated beforehand in the DFT code, with the same PAW files. A threshold shift is the vacuum step of a blank, which is the same stack with a layer of HfO₂, less this stack's.", "check_against_measurements": "This method missed its check: for six elements, differences between mean shifts were 0.32 V off, where 0.25 was allowed and predicting no change gives 0.44. That supports a large change's direction, and not its size. The other quantities are unchecked. No measured shift was compared for Zr.", "limits": "There is no silicon channel, gate metal or fixed charge, and the layer was put at the interface by hand. The potentials have no explicit long-range electrostatics. PET-MAD's energies favour large dipoles more than r²SCAN's do, so it probably exaggerates differences between layers. The slab's free faces can set its gap. The melt's height is fixed by an assumed volume for each oxide, which the added thickness mostly repeats.", "note": "This is one small glass. Its step scatters from glass to glass by 0.6 to 1.2 V, depending on the layer, so only the mean of many is a prediction. A state's shares are as the DFT code divides it among the atoms, and another division would give other shares.", "zero_of_the_shifts": "The blank only adds HfO₂ to HfO₂, which should shift nothing, yet its vacuum step lies 0.26 ± 0.05 V from that of the stack with no layer, for an unknown cause. So the zero of these shifts is unsure by about that much, and those from the blank were mostly more negative than the measured ones. This layer's mean shift is negative from the blank and positive from the stack with no layer, so the calculation doesn't show which way it moves a threshold.", "threshold_shift_of_all_cells_V": {"mean": -0.092, "standard_error": 0.061, "cells": 128, "mean_from_the_stack_with_no_layer": 0.173}, "r2SCAN": {"vacuum_step_hafnia_less_silica_eV": -0.133, "slab_gap_eV": 3.958, "highest_filled_state_shares": {"O": 0.93, "Si": 0.0, "Hf": 0.06, "Zr": 0.01, "Mg": 0.0}, "lowest_empty_state_shares": {"O": 0.57, "Si": 0.15, "Hf": 0.02, "Zr": 0.11, "Mg": 0.15}, "threshold_shift_V": -1.494, "largest_force_left_eV_per_angstrom": 0.085, "dopants": {"Mg": {"effective_coordination_number": 3.54, "oxygen_bond_angstrom": 1.991, "share_of_its_oxygens_on_Si": 0.57, "share_of_its_oxygens_on_Hf": 0.29}, "Zr": {"effective_coordination_number": 5.38, "oxygen_bond_angstrom": 2.09, "share_of_its_oxygens_on_Si": 0.33, "share_of_its_oxygens_on_Hf": 0.54}}, "Si_O_Si_bridges": 43, "oxygens_on_one_Si": 10, "O_O_bonds": 0}, "structure_from_the_learned_potentials": {"cell_angstrom": [10.5, 10.5, 29.0], "elements": "O O O Si O Si Si Si O O O O O O Si O Si Si O O O O O O Si O Si O O Si Si Si O Si O O O Si Si O O O O O O O O Si O O O Si O Si O O O O O O Si O Si O Si O Si O Si O Si O O O O O O O Hf O O O O O O Hf Hf Hf O Hf O Hf O O Hf O O O O O O O O O O Hf O O Hf O O O O Hf O Hf Hf O O O O Hf O Hf O O Hf O O O Hf Hf O O Hf Hf Hf Hf O Hf Hf O O Hf O O Zr O Mg O Zr O O Zr O O O O Mg O Zr O Zr O Zr O", "tags": "1010001111111110011110001100010101011111001110111010111000000010011100001121121121221222111112221212112112221122111122222121122111112122222122211111111111111111111111", "positions_angstrom": [[5.285, 7.672, 11.444], [4.009, 0.845, 5.794], [0.995, 0.754, 11.915], [4.506, 9.771, 5.909], [3.148, 3.468, 6.261], [2.521, 4.906, 6.858], [3.312, 5.055, 9.825], [8.858, 2.965, 9.28], [3.523, 9.599, 11.573], [10.116, 6.288, 11.306], [8.944, 0.423, 12.508], [0.833, 9.131, 14.765], [2.266, 5.908, 10.721], [6.149, 9.869, 12.503], [6.506, 2.843, 11.004], [4.399, 2.02, 8.154], [7.486, 9.611, 6.1], [3.784, 2.264, 9.666], [3.366, 1.161, 13.032], [2.922, 1.048, 10.228], [7.072, 1.38, 11.294], [7.993, 0.663, 5.959], [10.472, 0.589, 6.344], [8.596, 8.468, 5.686], [5.111, 9.287, 11.364], [7.428, 6.358, 10.588], [9.773, 7.464, 6.242], [3.448, 8.718, 5.198], [9.188, 4.302, 8.371], [2.656, 0.527, 11.742], [3.411, 1.947, 6.857], [8.709, 7.186, 11.198], [0.634, 7.739, 5.352], [10.054, 1.554, 11.989], [2.069, 1.305, 7.515], [3.391, 9.045, 14.254], [1.537, 7.697, 12.606], [7.287, 0.564, 12.663], [1.164, 6.973, 11.213], [7.391, 3.416, 9.787], [2.666, 6.396, 6.15], [0.243, 10.16, 8.739], [9.059, 8.437, 10.197], [2.81, 3.531, 9.953], [9.866, 2.804, 13.063], [9.349, 5.873, 6.169], [5.668, 9.765, 9.891], [2.005, 8.224, 14.095], [1.091, 8.066, 10.026], [8.902, 1.745, 8.237], [4.988, 2.616, 10.65], [9.834, 4.478, 6.883], [4.848, 5.381, 10.29], [8.082, 7.531, 14.382], [9.714, 2.422, 10.585], [1.863, 9.152, 7.038], [10.144, 7.732, 7.819], [6.03, 9.548, 5.328], [9.42, 3.087, 6.078], [0.948, 4.583, 7.032], [9.185, 1.55, 6.637], [3.348, 5.159, 8.215], [5.826, 6.671, 10.29], [7.209, 9.273, 7.663], [2.166, 7.961, 5.924], [6.741, 3.752, 12.314], [10.347, 8.633, 9.165], [8.338, 7.414, 12.754], [1.078, 0.036, 7.399], [4.611, 9.432, 7.507], [5.838, 8.989, 8.461], [5.655, 7.423, 8.85], [1.06, 1.904, 15.137], [5.88, 4.452, 16.167], [1.733, 4.278, 23.75], [7.824, 9.527, 17.601], [6.085, 2.45, 18.072], [4.172, 0.768, 23.8], [0.706, 0.087, 16.086], [8.274, 0.792, 19.666], [1.768, 2.531, 21.793], [9.301, 0.969, 15.894], [1.732, 0.777, 23.746], [6.985, 7.772, 23.751], [0.586, 0.832, 20.18], [5.61, 4.272, 22.277], [0.362, 4.274, 22.274], [8.278, 6.021, 23.374], [0.867, 2.65, 17.914], [7.28, 2.469, 19.749], [5.39, 9.483, 18.593], [1.889, 6.252, 19.637], [6.294, 6.005, 18.071], [4.175, 4.27, 23.801], [5.609, 0.77, 22.278], [9.423, 0.773, 23.802], [0.922, 4.259, 20.046], [1.77, 9.522, 21.792], [4.61, 7.54, 16.575], [9.426, 4.272, 23.8], [3.374, 4.793, 16.531], [0.624, 7.767, 20.201], [9.741, 2.525, 21.984], [4.154, 2.527, 15.168], [3.756, 5.68, 19.068], [8.276, 9.52, 23.376], [9.746, 9.526, 21.987], [4.493, 2.52, 21.987], [7.324, 9.517, 19.571], [6.83, 1.33, 14.048], [7.02, 6.023, 21.791], [9.744, 6.023, 21.981], [2.887, 8.087, 19.158], [4.982, 4.278, 18.16], [5.923, 7.569, 20.172], [10.072, 4.352, 18.336], [8.275, 2.522, 23.377], [4.495, 9.519, 21.984], [7.021, 9.517, 21.793], [6.984, 4.274, 23.747], [1.734, 7.771, 23.744], [4.725, 0.85, 18.337], [1.771, 6.019, 21.788], [7.513, 10.465, 15.999], [8.579, 4.137, 19.737], [4.495, 6.02, 21.984], [0.359, 0.776, 22.277], [5.71, 0.971, 20.136], [2.974, 0.527, 19.362], [5.868, 4.197, 20.056], [1.474, 9.531, 19.577], [1.857, 2.274, 19.651], [9.426, 7.77, 23.797], [8.829, 5.967, 17.953], [0.362, 7.772, 22.272], [5.613, 7.77, 22.277], [3.026, 6.02, 23.373], [3.025, 2.522, 23.375], [4.175, 7.77, 23.801], [7.556, 6.152, 19.712], [3.026, 9.519, 23.375], [7.018, 2.521, 21.794], [6.982, 0.771, 23.747], [4.713, 7.563, 18.535], [2.766, 0.629, 16.427], [8.409, 7.888, 19.859], [7.716, 5.455, 16.341], [3.475, 2.788, 18.276], [0.572, 6.283, 16.028], [0.628, 4.293, 15.814], [5.822, 3.512, 14.334], [8.75, 3.601, 16.94], [9.245, 6.717, 15.231], [9.736, 2.93, 15.246], [8.037, 4.144, 14.573], [0.666, 9.696, 17.799], [7.942, 9.111, 14.67], [0.919, 5.889, 17.963], [8.576, 4.277, 12.7], [5.515, 0.336, 16.286], [4.154, 6.151, 15.306], [4.706, 4.968, 13.767], [4.029, 0.442, 14.864], [2.173, 6.836, 14.961], [2.361, 3.009, 16.328], [6.769, 6.728, 14.919]]}, "structure_after_r2SCAN": {"cell_angstrom": [10.5, 10.5, 29.0], "elements": "O O O Si O Si Si Si O O O O O O Si O Si Si O O O O O O Si O Si O O Si Si Si O Si O O O Si Si O O O O O O O O Si O O O Si O Si O O O O O O Si O Si O Si O Si O Si O Si O O O O O O O Hf O O O O O O Hf Hf Hf O Hf O Hf O O Hf O O O O O O O O O O Hf O O Hf O O O O Hf O Hf Hf O O O O Hf O Hf O O Hf O O O Hf Hf O O Hf Hf Hf Hf O Hf Hf O O Hf O O Zr O Mg O Zr O O Zr O O O O Mg O Zr O Zr O Zr O", "tags": "1010001111111110011110001100010101011111001110111010111000000010011100001121121121221222111112221212112112221122111122222121122111112122222122211111111111111111111111", "positions_angstrom": [[5.412, 7.619, 11.437], [4.009, 0.845, 5.794], [1.059, 0.625, 11.752], [4.506, 9.771, 5.909], [3.148, 3.468, 6.261], [2.521, 4.906, 6.858], [3.38, 5.025, 9.818], [8.849, 2.968, 9.255], [3.556, 9.473, 11.463], [10.201, 6.235, 11.197], [9.029, 0.332, 12.343], [1.116, 9.119, 14.667], [2.349, 5.892, 10.698], [6.158, 9.867, 12.488], [6.581, 2.768, 10.944], [4.399, 2.02, 8.154], [7.486, 9.611, 6.1], [3.846, 2.239, 9.686], [3.423, 1.002, 12.961], [3.013, 0.984, 10.176], [7.129, 1.283, 11.162], [7.993, 0.663, 5.959], [10.472, 0.589, 6.344], [8.596, 8.468, 5.686], [5.159, 9.221, 11.343], [7.506, 6.306, 10.463], [9.773, 7.464, 6.242], [3.448, 8.718, 5.198], [9.188, 4.302, 8.371], [2.716, 0.407, 11.661], [3.411, 1.947, 6.857], [8.781, 7.116, 11.103], [0.634, 7.739, 5.352], [10.157, 1.456, 11.888], [2.069, 1.305, 7.515], [3.681, 8.869, 14.094], [1.621, 7.654, 12.542], [7.387, 0.497, 12.544], [1.235, 6.951, 11.155], [7.343, 3.358, 9.662], [2.666, 6.396, 6.15], [0.243, 10.16, 8.739], [9.105, 8.418, 10.168], [2.874, 3.504, 9.967], [10.116, 2.648, 12.999], [9.349, 5.873, 6.169], [5.71, 9.75, 9.888], [2.228, 8.153, 13.993], [1.152, 8.047, 9.969], [8.902, 1.745, 8.237], [5.033, 2.578, 10.7], [9.834, 4.478, 6.883], [4.926, 5.336, 10.247], [8.277, 7.468, 14.266], [9.707, 2.48, 10.579], [1.863, 9.152, 7.038], [10.144, 7.732, 7.819], [6.03, 9.548, 5.328], [9.42, 3.087, 6.078], [0.948, 4.583, 7.032], [9.185, 1.55, 6.637], [3.348, 5.159, 8.215], [5.9, 6.628, 10.252], [7.209, 9.273, 7.663], [2.166, 7.961, 5.924], [6.991, 3.653, 12.22], [10.384, 8.626, 9.156], [8.418, 7.344, 12.637], [1.078, 0.036, 7.399], [4.611, 9.432, 7.507], [5.838, 8.989, 8.461], [5.655, 7.423, 8.85], [1.372, 1.899, 15.025], [6.287, 4.284, 16.071], [2.319, 4.159, 23.561], [8.247, 9.388, 17.373], [6.582, 2.307, 17.907], [4.758, 0.65, 23.611], [1.038, 0.055, 15.999], [8.816, 0.686, 19.404], [2.354, 2.412, 21.604], [9.617, 0.889, 15.752], [2.318, 0.659, 23.558], [7.57, 7.653, 23.562], [1.122, 0.713, 20.001], [6.195, 4.153, 22.088], [0.947, 4.155, 22.086], [8.863, 5.902, 23.186], [1.321, 2.492, 17.749], [7.843, 2.37, 19.539], [5.893, 9.359, 18.455], [2.417, 6.137, 19.467], [6.801, 5.894, 17.9], [4.76, 4.152, 23.612], [6.195, 0.651, 22.089], [10.008, 0.654, 23.614], [1.45, 4.136, 19.843], [2.356, 9.403, 21.604], [4.958, 7.44, 16.448], [10.011, 4.154, 23.611], [3.725, 4.706, 16.304], [1.16, 7.65, 20.026], [10.326, 2.406, 21.796], [4.483, 2.399, 14.964], [4.276, 5.557, 18.893], [8.862, 9.401, 23.187], [10.332, 9.407, 21.798], [5.078, 2.401, 21.798], [7.85, 9.42, 19.385], [7.022, 1.297, 13.921], [7.605, 5.904, 21.602], [10.33, 5.904, 21.792], [3.41, 7.968, 18.993], [5.47, 4.138, 18.023], [6.488, 7.447, 19.991], [10.595, 4.257, 18.111], [8.86, 2.404, 23.188], [5.08, 9.4, 21.796], [7.606, 9.398, 21.605], [7.57, 4.156, 23.558], [2.32, 7.652, 23.555], [5.239, 0.725, 18.211], [2.356, 5.9, 21.599], [7.832, 10.398, 15.859], [9.108, 4.068, 19.549], [5.08, 5.901, 21.795], [0.944, 0.657, 22.088], [6.291, 0.837, 19.966], [3.483, 0.41, 19.169], [6.396, 4.059, 19.869], [1.994, 9.406, 19.404], [2.357, 2.159, 19.467], [10.012, 7.652, 23.608], [9.359, 5.883, 17.689], [0.947, 7.653, 22.083], [6.198, 7.651, 22.088], [3.611, 5.901, 23.184], [3.61, 2.403, 23.187], [4.76, 7.651, 23.612], [8.11, 6.063, 19.522], [3.611, 9.4, 23.186], [7.604, 2.402, 21.606], [7.567, 0.652, 23.558], [5.227, 7.445, 18.382], [3.082, 0.523, 16.18], [8.959, 7.797, 19.623], [8.092, 5.361, 16.195], [3.947, 2.675, 18.07], [0.788, 6.289, 15.98], [0.872, 4.261, 15.831], [6.119, 3.448, 14.242], [9.081, 3.465, 16.869], [9.505, 6.713, 15.056], [10.043, 2.853, 15.167], [8.392, 4.077, 14.443], [1.116, 9.584, 17.658], [8.108, 9.06, 14.485], [1.413, 5.824, 17.826], [8.858, 4.099, 12.559], [5.834, 0.222, 16.164], [4.396, 6.153, 15.129], [5.015, 4.914, 13.667], [4.359, 0.306, 14.689], [2.38, 6.763, 14.847], [2.752, 2.928, 16.16], [7.019, 6.624, 14.838]]}, "run_times": ["melt and quench of 2 cells with the learned potential PET-MAD, 64 runs (166 atoms): 2,265 to 5,915 s each on 4 vCPUs (AMD EPYC, Intel Xeon).", "r²SCAN relaxation, 128 runs (166 atoms): 116 to 1,186 s each on 16 vCPUs (AMD EPYC, Intel Xeon).", "HSE06 single point, 4 runs (166 atoms): 663 to 795 s each on 16 vCPUs (AMD EPYC, Intel Xeon)."]}